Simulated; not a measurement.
{"formula": "C14H14CoN8O2", "space_group": "P2_1/c", "property": "altermagnetism and spin splitting", "method": {"name": "r²SCAN+rVV10", "program": "dft", "known_error": "Its classing of a given order agreed with a second analysis for all 137 antiferromagnets in our tests, and r²SCAN overstated the largest splitting by 40% in the one metal that we set against photoemission (Yang et al., arXiv:2405.12575)."}, "notes": ["These values belong to the calculated collinear order, which may well not be the real one, and another order would have others.", "In the calculated order, spins are opposed in all of the Co–Co pairs at 5.70 Å and in none at 7.80 Å. The real crystal's pattern can be another.", "The remaining notes are on the crystal's structure and ground state.", "r²SCAN makes azides too stable beside N₂. So an azide can seem stable though the real one would release energy by giving off N₂.", "Without a U, the gap in r²SCAN+rVV10 of a compound with moments on an open d shell can be several times too narrow.", "r²SCAN+rVV10 can choose the wrong magnetic order, or give one to a crystal that really has none."], "caution": "Some of these results are doubtful; see the notes after them.", "structure": {"cell": {"a": 11.478, "b": 8.32, "c": 7.804, "beta": 94.16}, "sites": [["Co", "2a", 0, 0, 0], ["C", "4e", 0.1237, 0.1761, 0.5202], ["C", "4e", 0.2035, 0.0583, 0.4837], ["C", "4e", 0.2436, 0.1242, 0.9321], ["C", "4e", 0.3069, 0.1028, 0.4143], ["C", "4e", 0.328, 0.2336, 0.8914], ["C", "4e", 0.3732, 0.6921, 0.909], ["C", "4e", 0.3929, 0.52, 0.8626], ["O", "4e", 0.4757, 0.021, 0.2831], ["N", "4e", 0.0552, 0.6008, 0.2771], ["N", "4e", 0.0813, 0.7223, 0.215], ["N", "4e", 0.1107, 0.661, 0.6445], ["N", "4e", 0.1412, 0.1677, 0.9915], ["H", "4e", 0.0423, 0.1434, 0.5729], ["H", "4e", 0.1831, 0.5664, 0.0057], ["H", "4e", 0.2561, -0.0037, 0.915], ["H", "4e", 0.2906, 0.7325, 0.8443], ["H", "4e", 0.3651, 0.7044, 0.047], ["H", "4e", 0.4078, 0.1917, 0.84], ["H", "4e", 0.4442, 0.7333, 0.3692]], "relaxed_in": "r²SCAN+rVV10", "starting_structure": "a measured one from the Crystallography Open Database"}, "values": {"is_altermagnet": true, "largest_spin_moment_within_a_sphere_μB": 2.47, "wave_type": "d", "mean_splitting_in_the_top_1_eV_of_filled_states_eV": 0.021, "mean_splitting_in_the_bottom_1_eV_of_empty_states_eV": 0.023, "largest_splitting_in_those_filled_states_eV": 0.076, "is_clearly_below_other_sorts_of_order": false, "best_other_order_less_best_altermagnet_meV_per_magnetic_atom": 0.0}, "ground_state": {"method": "r²SCAN+rVV10", "program": "dft", "energy_above_hull_meV_per_atom": 288, "magnetic_order": "antiferromagnetic"}, "notes_on_the_results": {"notes": ["It is an altermagnet, of d-wave type. No translation or inversion takes one spin's atoms to the other's, but a twofold screw rotation does. So the two spins' bands are split, with a sign that changes across two surfaces through Γ. Of the orders that were searched, the best that isn't an altermagnet lies within 0.5 meV per Co of it, which is too close to rank. That compares the best order of each sort on the structure and k-points of the search's rougher runs, and so leaves out what each gains by relaxing. The two oppose about the same shares of the near pairs of spins, so a list of orders by those shares may show them as one. An order that alternates from cell to cell is no altermagnet. For each of the 7 distinct ways to double the cell, the one that is most like this order was also run, with no atom moved from this order's own relaxed structure. The lowest of those, which alternates across the (100) planes, lies within 0.5 meV per Co of it, which is too close to rank. The energy that is given for the best other order counts the lowest of the doubled cells too.", "The splittings leave out spin–orbit coupling, and are between each band and the same band of the other spin at its k-point. A mean splitting is over a mesh of 251 k-points that is skewed to keep off the planes where symmetry allows no splitting. The largest splitting found in the top 1 eV of the filled states is 0.076 eV, between −0.69 and −0.61 eV from the valence top, at a point near k = (0.27, 0.12, 0.11). Bands are paired in order of energy, which understates a splitting where they cross. Here k is in the reciprocal axes of the conventional cell."]}, "run_times": {"this_property": ["r²SCAN+rVV10 single point with band energies (78 atoms, 60 k-points, bands at 125 k-points, spin-polarised): 2.6 min on 16 vCPUs (AMD EPYC).", "r²SCAN+rVV10 single point, 8 runs (spin-polarised): from 51 s (78 atoms, 32 k-points) to 2.3 min (156 atoms, 16 k-points) on 16 vCPUs (AMD EPYC), summing to 14 min.", "Together these used 4.5 vCPU-hours."]}}